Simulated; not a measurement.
{"formula": "NbAs", "space_group": "I4_1md", "property": "surface energy and work function", "of": {"face": "(1 0 1)", "terminations": ["As, with Nb at 1.10 Å beneath it as cut", "As, with Nb at 0.56 Å beneath it as cut"]}, "method": {"name": "r²SCAN on a slab", "program": "our DFT code", "known_error": "In our r²SCAN tests, work functions were 0.2 eV too low on average and up to 0.7 (37 faces of 16 crystals), and five elements' mean surface energies within 21% of measurement; compounds' are untested."}, "notes": ["The surface stress is rough: in our test on one face of a metal, it went from 0.8 to 1.9 N/m with the mesh and the thickness.", "The cut breaks 23.6 Nb–As (2.62 to 2.63 Å) and 14.2 Nb–Nb (3.41 to 3.46 Å) bonds per nm², for the two new faces together.", "The slab's two sides differ, so its energy and stress are their means, and any pair of numbers is in the order of the terminations.", "The slab is bare and stoichiometric. A learned potential (PET-OMat) chose its cut and starting positions, from which r²SCAN relaxed it, with its middle held. A reconstruction may have been missed, and no other thickness was tried."], "caution": "The crystal's structure or ground state is in some doubt; see the notes after the results.", "values": {"mean_surface_energy_J_per_m2": 2.25, "work_function_eV": [4.9, 4.42], "mean_tensile_surface_stress_averaged_over_directions_N_per_m": 1.7, "outer_atoms_move_out_from_slab_middle_A": [{"As": 0.09}, {"As": -0.03}]}, "structure": {"cell": {"a": 3.458, "c": 11.763}, "sites": [["Nb", "4a", 0, 0, 0], ["As", "4a", 0, 0, 0.4178]], "relaxed_in": "r²SCAN", "starting_structure": "a measured one from the Crystallography Open Database", "slab": {"atoms": 20, "thickness_A": 16.6, "surface_cell": {"a": 3.46, "b": 6.37, "gamma": 105.8}}}, "ground_state": {"method": "r²SCAN", "program": "our DFT code", "energy_above_hull_meV_per_atom": 0, "magnetic_order": "none"}, "notes_on_the_results": {"notes": ["Another cut of this face gives 2.21 J/m², as the mean of its two sides.", "The remaining notes are on the crystal's structure and ground state.", "Only estimates put some other structures of this formula higher, so one may still be lower. They rest partly on a stored DFT result in ABINIT's r²SCAN, shifted by a fit to the scale of our DFT code's r²SCAN, and partly on a structure that a learned potential relaxed, and DFT didn't.", "The ground state's bands, in r²SCAN, touch or overlap only slightly, and that functional can close a real gap."]}, "run_times": {"this_property": ["The learned potential PET-OMat, first guess at the structure, which DFT may not use (4 atoms): 10 s on 4 vCPUs (AMD EPYC).", "The learned potential PET-OMat, screening and relaxations of candidate slabs, 3 runs (at most 112 atoms): from 26 s (1 face) to 2.4 min (12 faces) on 16 vCPUs, summing to 3.3 min.", "Our DFT code, r²SCAN relaxation in a fixed cell, 4 runs (cell with vacuum): from 92 s (12 atoms, 121 k-points, 6 steps) to 12 min (40 atoms, 36 k-points, 8 steps) on 16 vCPUs (AMD EPYC), summing to 30 min.", "Our DFT code, r²SCAN single point, 5 runs: from 76 s (8 atoms, 1,440 k-points) to 5.6 min (40 atoms, 72 k-points, cell with vacuum) on 16 vCPUs, summing to 12 min.", "Our DFT code, r²SCAN single point, 3 runs (4 atoms): from 57 s (3,072 k-points) to 1.7 min (2,880 k-points) on 4 vCPUs (AMD EPYC), summing to 4.3 min.", "Together these used 12 vCPU-hours.", "These runs were for 4 cuts of its faces together."]}}